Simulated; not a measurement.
{"formula": "La3NiGa3", "space_group": "C2/m", "property": "electric field gradients and quadrupole couplings", "method": {"name": "r²SCAN", "program": "our DFT code", "known_error": "In our tests on 74 crystals, 83 quadrupole couplings of various elements lay typically 10% from the measured ones, and within 25% four times in five, though small ones can be far off."}, "notes": ["The gradients are for atoms at rest. Vzz is the tensor's principal value of largest size. A coupling is the size of eQVzz/h, for the isotope's tabulated quadrupole moment Q (Stone, IAEA, INDC(NDS)-0833, 2021). A site's number counts its element's sites in the structure's order.", "The gradient at Ni is less sure than the known error says. In our repeats of gradients over 0.3 × 10²¹ V/m² that passed our other checks, our DFT code's and VASP's sizes differed by over a quarter at 17 of 48 sites of Ni and 12 of 44 of Ir, against 4% of all others.", "At La1, La2, La3 and Ni, a coarser mesh of k-points may change the gradient by up to a quarter, or by 0.04 × 10²¹ V/m² where it is small."], "caution": "Some of these results are doubtful; see the notes after them.", "values": {"sites": {"La1": {"Vzz_1e21_V_per_m2": 9.28, "asymmetry": 0.12, "isotope": "139La", "quadrupole_coupling_size_MHz": 46.2, "highest_NQR_line_MHz": 9.89}, "La2": {"Vzz_1e21_V_per_m2": -3.46, "asymmetry": 0.49, "isotope": "139La", "quadrupole_coupling_size_MHz": 17.2, "highest_NQR_line_MHz": 3.6}, "La3": {"Vzz_1e21_V_per_m2": -6.23, "asymmetry": 0.56, "isotope": "139La", "quadrupole_coupling_size_MHz": 31.0, "highest_NQR_line_MHz": 6.44}, "Ni": {"Vzz_1e21_V_per_m2": 2.63, "asymmetry": 0.78, "isotope": "61Ni", "quadrupole_coupling_size_MHz": 10.3, "highest_NQR_line_MHz": 5.66}, "Ga1": {"Vzz_1e21_V_per_m2": -4.6, "asymmetry": 0.89, "Vzz_axis": "along b", "isotope": "69Ga", "quadrupole_coupling_size_MHz": 19.0, "highest_NQR_line_MHz": 10.7}, "Ga2": {"Vzz_1e21_V_per_m2": 2.47, "asymmetry": 0.31, "Vzz_axis": "at 42° to its shortest bond (to Ga)", "isotope": "69Ga", "quadrupole_coupling_size_MHz": 10.2, "highest_NQR_line_MHz": 5.19}, "Ga3": {"Vzz_1e21_V_per_m2": 3.16, "asymmetry": 0.58, "Vzz_axis": "towards a neighbouring Ga", "isotope": "69Ga", "quadrupole_coupling_size_MHz": 13.1, "highest_NQR_line_MHz": 6.9}}}, "structure": {"cell": {"a": 11.412, "b": 4.383, "c": 14.587, "beta": 108.7}, "sites": [["La", "4i", 0.0262, 0, 0.3902], ["La", "4i", 0.1078, 0, 0.9174], ["La", "4i", 0.2393, 0, 0.2362], ["Ni", "4i", 0.2622, 0, 0.6086], ["Ga", "4i", 0.3247, 0, 0.4598], ["Ga", "4i", 0.4005, 0, 0.9255], ["Ga", "4i", 0.4577, 0, 0.7612]], "relaxed_in": "r²SCAN", "starting_structure": "a guess, made by putting other elements into a known structure and scaling its cell"}, "ground_state": {"method": "r²SCAN", "program": "our DFT code", "energy_above_hull_meV_per_atom": 58, "magnetic_order": "none"}, "notes_on_the_results": {"notes": ["By Löwdin's projections, Ga1's p orbital along the axis of Vzz holds 0.83 electrons, and the two across it 0.75 each on average; Ga2's p orbital along the axis of Vzz holds 0.71 electrons, and the two across it 0.83 each on average; Ga3's p orbital along the axis of Vzz holds 0.74 electrons, and the two across it 0.84 each on average. These counts move charge from anions to cations, so they compare only between sites with like neighbours, and to about 0.03 electron. In our tests an imbalance of under 0.2 electron followed the gradient poorly.", "Where the asymmetry is near 1, Vzz's sign and axis say little.", "The remaining notes are on the crystal's structure and ground state.", "The crystal's relaxation moved far from the starting structure."]}, "run_times": {"this_property": ["Our DFT code, r²SCAN single point with electric field gradients, 2 runs (14 atoms): 34 s (288 k-points) and 79 s (720 k-points) on 16 vCPUs (Intel Xeon).", "Our DFT code, r²SCAN single point (14 atoms, 288 k-points): 62 s on 16 vCPUs (Intel Xeon).", "Together these used 47 vCPU-minutes."]}}